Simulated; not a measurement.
{"formula": "NbMoRu", "space_group": "P4/nmm", "property": "orbital make-up of the electronic states", "method": {"name": "r²SCAN, with Löwdin's projections of the states", "program": "our DFT code", "known_error": "In our tests on 61 crystals, our DFT code and VASP agreed within 0.05 eV on a centre and 1 point on a share nine times in ten, but another choice of orbitals often changes a share by 10 to 60% of itself, and typically moves a centre by 0.1 eV, or by 0.3 for an early metal's d and 0.7 for a metal's p."}, "notes": ["Our DFT code projects the states on free atoms' orbitals, made orthogonal by Löwdin's method, and our own script averages over energy, so counts and shares are approximate.", "A shell's centre is the mean energy of the middle 80% of its filled states, over all its element's atoms, and its marks are the means around their 10% and 90% points. Its count includes its share of the bonds, so a formally empty shell has one too.", "Energies are from the Fermi level, and states are counted down to −12 eV, or −17 for Nb 4d and Mo 4d. A shell may have gaps between its marks, so its centre is a mean and needn't be a level. Weight in a distant band can pull a mark far out, and the centre too.", "Densities of states are of both spins, and are converged to about 5%, except beside narrow peaks and in dips. Those at the Fermi level are averaged over about 0.1 eV, so beside a steep edge they take in its tail.", "The rest of the states lies in shells that aren't named, such as most elements' outer s, or in no orbital, as between the atoms. Most metals' empty p shells aren't projected on, so their neighbours' counts and shares take in part of that weight."], "structure": {"origin_choice": 2, "cell": {"a": 3.164, "c": 9.521}, "sites": [["Nb", "2c", 0.25, 0.25, 0.2402], ["Mo", "2c", 0.25, 0.25, 0.5773], ["Ru", "2c", 0.25, 0.25, 0.9028]], "relaxed_in": "r²SCAN", "starting_structure": "a calculated one from the Alexandria database"}, "values": {"filled_shells": {"Nb 4d": {"electrons_per_atom": 4.0, "centre_eV": -3.01, "lower_mark_eV": -4.8, "upper_mark_eV": -1.0}, "Mo 4d": {"electrons_per_atom": 5.2, "centre_eV": -2.64, "lower_mark_eV": -4.4, "upper_mark_eV": -1.0}, "Ru 4d": {"electrons_per_atom": 7.3, "centre_eV": -2.87, "lower_mark_eV": -4.7, "upper_mark_eV": -0.8}}, "states_at_the_fermi_level_per_eV_per_atom": 0.65, "mean_states_per_eV_per_atom_in_ranges_from_the_fermi_level": {"−1.5 to 0 eV": 0.8, "−0.3 to 0 eV": 0.56, "0 to 0.3 eV": 0.83, "0 to 1.5 eV": 0.86}, "shares_at_the_fermi_level_percent": {"Ru 4d": 47, "Nb 4d": 23, "Mo 4d": 18, "the rest": 13}, "states_at_the_fermi_level_per_eV_per_atom_of_its_element": {"Nb 4d": 0.45, "Mo 4d": 0.35, "Ru 4d": 0.92}}, "ground_state": {"method": "r²SCAN", "program": "our DFT code", "energy_above_hull_meV_per_atom": 107, "magnetic_order": "none"}, "notes_on_the_results": {"notes": ["Within 1.5 eV of the Fermi level the density of states, per eV and atom and averaged over about 0.1 eV, is highest (1.19) at the lower end of that range. Within 1.5 eV of the Fermi level it is lowest (0.50) at −0.40 eV."]}, "run_times": {"this_property": ["Our DFT code, r²SCAN single point with density of states (6 atoms, 484 k-points, 3,087-point k-mesh for the density of states): 50 s on 4 vCPUs (Intel Xeon)."]}}